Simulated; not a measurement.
{"formula": "PuIrH3", "space_group": "P-1", "property": "band gap", "method": {"name": "HSE06, without phonons or spin–orbit coupling", "program": "dft", "known_error": "We have no test on such magnets, and in our tests on four magnetic dioxides of actinides HSE06 missed the measured gap by 0.3 eV on average."}, "notes": ["The least direct gap is taken within one spin.", "Spin–orbit coupling, which is left out, splits the 5f bands of plutonium, and may change this gap markedly.", "HSE06's band edges were sought on its k-mesh, at points where the ground state's bands lie at or near their edges, and where its own levels pointed to a narrower gap. So a place that symmetry doesn't fix is usually taken from those bands, and is only rough.", "HSE06 with spin–orbit coupling isn't set up here for magnets.", "Coordinates of k are in the reciprocal axes of the conventional cell.", "The remaining notes are on the crystal's structure and ground state.", "A partly filled 5f shell has several states in r²SCAN, and a calculation can end in one that is up to 0.1 eV per atom above the lowest, with another gap and another ranking of the magnetic orders. An order of the 5f electrons can distort a crystal far more here than it really does: in our tests it strained a cubic one by 3.5%.", "r²SCAN puts the filled 5f levels of plutonium too high and the empty ones too low, so the real gap may be much wider than r²SCAN's.", "r²SCAN can choose the wrong magnetic order, or give one to a crystal that really has none."], "caution": "The crystal's structure or ground state is in some doubt; see the notes after the results.", "structure": {"cell": {"a": 6.086, "b": 6.167, "c": 6.181, "alpha": 95.71, "beta": 103.17, "gamma": 103.34}, "sites": [["Pu", "2i", 0.2414, 0.0582, 0.3105], ["Pu", "2i", 0.2459, 0.5676, 0.8142], ["Ir", "2i", 0.3366, 0.583, 0.3335], ["Ir", "2i", 0.341, 0.0849, 0.836], ["H", "2i", 0.1295, 0.3988, 0.4111], ["H", "2i", 0.1298, 0.6614, 0.1527], ["H", "2i", 0.1335, 0.9056, 0.9145], ["H", "2i", 0.1344, 0.1614, 0.653], ["H", "2i", 0.3378, 0.3787, 0.1284], ["H", "2i", 0.3403, 0.7885, 0.5389]], "relaxed_in": "r²SCAN", "starting_structure": "a calculated one from the Alexandria database"}, "values": {"band_gap_eV": 0.58, "gap_type": "indirect", "valence_top_at": "zone-boundary point k = (0.5, 0, 0)", "conduction_bottom_at": "near k = (0.08, 0.18, 0.41)", "least_direct_gap_eV": 0.81, "least_direct_gap_at": "near k = (0.07, 0.16, 0.42)", "band_gap_with_spin_orbit_eV": null}, "ground_state": {"method": "r²SCAN", "program": "dft", "energy_above_hull_meV_per_atom": 0, "band_gap_eV": 0.07, "band_gap_with_spin_orbit_eV": 0.0, "magnetic_order": "ferromagnetic", "kind_of_order_is_decided_in_this_method": false}, "notes_on_the_results": {"notes": ["Both edges belong to the majority spin.", "The remaining notes are on the crystal's structure and ground state.", "The crystal's relaxation began in space group Cmcm with 10 atoms in the primitive cell, and didn't keep that symmetry.", "The ground state's moments on plutonium are the spins alone, without the orbital moments that spin–orbit coupling brings. The real moments on plutonium, and their order, may be quite different, or they may vanish.", "The magnetic order is undecided, since the lowest states are too close to rank with confidence.", "The gap depends on the order: in r²SCAN and on the same k-points, another state, with opposed spins and no net moment, has a gap that is 0.11 eV wider."]}, "run_times": {"this_property": ["HSE06 single point with band energies, 4 runs (20 atoms, 36 k-points, spin-polarised): from 16 min (bands at 13 k-points) to 49 min (bands at 14 k-points) on 16 vCPUs (Intel Xeon), summing to 2.3 h.", "PBEsol+U single point, 2 runs (20 atoms, 18 k-points, spin-polarised): 20 s to 5.8 min each on 4 vCPUs (Intel Xeon).", "PBEsol+U search for the lowest filling of the orbitals (20 atoms, 18 k-points, spin-polarised, light settings): 4.4 min on 4 vCPUs (Intel Xeon).", "Together these used 37 vCPU-hours."]}}